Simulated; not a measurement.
{"formula": "Cd2Sn2Sb3P", "space_group": "C2", "property": "Pockels effect", "method": {"name": "r²SCAN perturbation theory for χ⁽²⁾, the Raman tensors and the Born charges, and r²SCAN+rVV10 finite displacements for the vibrations at Γ, in a clamped cell at 0 K and at low optical frequency", "program": "The DFT code, with our own scripts for combining those by Veithen, Gonze and Ghosez's formula", "known_error": "The error of these figures isn't known, since our tests against measurement counted no such run."}, "caution": "Some of these results are doubtful; see the notes after them.", "values": {"largest_r_pm_per_V": null, "largest_n3r_pm_per_V": null, "largest_n3r_over_the_permittivity_along_the_field_pm_per_V": null}, "structure": {"cell": {"a": 13.976, "b": 6.402, "c": 6.34, "beta": 116.14}, "sites": [["Cd", "4c", 0.1145, 0, 0.841], ["Sn", "4c", 0.121, 0.4638, 0.3845], ["Sb", "2a", 0, 0.7268, 0], ["Sb", "4c", 0.2497, 0.7253, 0.758], ["P", "2b", 0, 0.2407, 0.5]], "relaxed_in": "r²SCAN+rVV10", "starting_structure": "a calculated one from the Open Quantum Materials Database"}, "ground_state": {"method": "r²SCAN+rVV10", "program": "dft", "energy_above_hull_meV_per_atom": 17, "magnetic_order": "none"}, "notes_on_the_results": {"notes": ["This run failed a check, so its figures are only in these notes, as calculated, and aren't given as values. In r²SCAN+rVV10 the gap is only 0.08 eV, under our limit of 0.3 eV, below which a response of third order may be far off. In r²SCAN+rVV10 the least direct gap is only 0.08 eV, under our limit of 0.7 eV, below which a response of third order depends strongly on the gap, and may not be converged. In r²SCAN+rVV10 the gap is only 0.08 eV, under our limit of 0.1 eV, below which the response to a field may not be converged.", "The electrons' response keeps r²SCAN's own gap, which is about 0.1 eV on its k-mesh, though a mesh can miss the band edges. The cell is clamped, as above its acoustic resonances, so the part that a piezoelectric strain adds is left out.", "r in pm/V, with its electrons' and its ions' parts in brackets, and x along a, y along b and z normal to both: r₆₁ = +49.4 (+52.1, −2.70), r₁₂ = +39.5 (+42.3, −2.86), r₂₂ = +17.6 (+17.8, −0.22), r₄₁ = −6.72 (−7.67, +0.95), r₆₃ = −6.21 (−7.54, +1.34), r₅₂ = −4.45 (−6.34, +1.89), and the other independent entries are smaller.", "The largest coefficient for any polarisation of the light and direction of the field is 58.2 pm/V, for light polarised at θ = 85° from z and φ = 139° from x, and a field at θ = 84° from z and φ = 148° from x. The clamped permittivity along that field is 21.2.", "Of that coefficient, taken as positive, the electrons give +61.7 pm/V and the ions −3.47. The ions' largest parts come from the vibrations at 159 cm⁻¹ (−1.01 pm/V, with its kinetic energy 67% on Sb and 24% on Cd), 309 cm⁻¹ (−0.97 pm/V, with 87% on P and 13% on Sn) and 297 cm⁻¹ (−0.75 pm/V, with 87% on P).", "The electrons' refractive index n at low frequency is 3.966 for light polarised at θ = 7° from z and φ = 0° from x; 4.012 along b; 4.448 at θ = 83° from z and φ = 180° from x (x lies along a, and z is normal to a and b). A field E changes the refractive index n by −n³rE/2.", "The product n³r reaches 4524 pm/V, for about the same light and field as r.", "The ratio of n³r to the clamped permittivity along the field reaches 220 pm/V, for light polarised at θ = 84° from z and φ = 149° from x, and a field at θ = 86° from z and φ = 131° from x. There n is 4.322, the clamped permittivity is 20.1, and r is 54.6 pm/V, of which the electrons give +58.2 pm/V and the ions −3.52. The ions' largest parts come from the vibrations at 297 cm⁻¹ (−1.26 pm/V, with its kinetic energy 87% on P) and 189 cm⁻¹ (−0.98 pm/V, with 53% on Sn and 47% on Sb).", "Spin–orbit coupling, which this response leaves out, closes the crystal's calculated gap, and if it closes the real one these values don't hold.", "The remaining notes are on the crystal's structure and ground state.", "In r²SCAN+rVV10, a gap as narrow as this crystal's is often half the real one, or less."]}, "run_times": {"this_property": ["r²SCAN DFPT Raman tensors and χ⁽²⁾ with their ground state (8 atoms, 4×4×4 k-mesh, 8×8×8 k-mesh for the density and further k-points of its own for the field's response): 59 min on 16 vCPUs (AMD EPYC).", "r²SCAN+rVV10 finite-difference Γ-point phonons with their ground state (8 atoms, 147 k-points): 2.6 min on 16 vCPUs (AMD EPYC).", "r²SCAN DFPT permittivity and Born charges with their ground state (8 atoms, 147 k-points, 245-point k-mesh for the density and further k-points of its own for the field's response): 4.5 min on 16 vCPUs (AMD EPYC).", "Together these used 18 vCPU-hours."]}}